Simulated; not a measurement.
{"formula": "AlZrSbO6", "space_group": "P4_2nm", "property": "spin–orbit splittings at the band edges", "method": {"name": "r²SCAN with spin–orbit coupling", "program": "dft", "known_error": "In our tests on 11 semiconductors with no atom heavier than tellurium, r²SCAN's split-off energies were typically 5% under the measured ones (in Carrier and Wei, arXiv:cond-mat/0403409), while its gaps are usually too narrow, and its spin splittings have had only one test against measurement (Sakano et al., arXiv:1205.3005)."}, "notes": ["The bands, and so the gap, were made self-consistent with spin–orbit coupling, with no atom moved.", "The remaining notes are on the crystal's structure and ground state.", "The gap in r²SCAN is typically 20 to 30% too narrow, by our tests."], "values": {"r²SCAN_gap_without_the_coupling_eV": 3.26, "r²SCAN_gap_with_the_coupling_eV": 3.26, "valence_top_at": "Γ", "conduction_bottom_at": "Γ", "valence_spin_splitting_meV": 0, "valence_spin_splitting_coefficient_α_eV_Å": "under 0.05", "conduction_spin_splitting_meV": 0, "conduction_spin_splitting_coefficient_α_eV_Å": "under 0.05"}, "structure": {"cell": {"a": 4.658, "c": 9.209}, "sites": [["Al", "2a", 0, 0, 0], ["Zr", "2a", 0, 0, 0.3315], ["Sb", "2a", 0, 0, 0.6663], ["O", "4c", 0.1839, 0.1839, 0.8373], ["O", "4c", 0.1973, 0.1973, 0.1557], ["O", "4c", 0.2049, 0.2049, 0.5073]], "relaxed_in": "r²SCAN", "starting_structure": "a calculated one from the Alexandria database"}, "ground_state": {"method": "r²SCAN", "program": "dft", "energy_above_hull_meV_per_atom": 60, "magnetic_order": "none"}, "notes_on_the_results": {"notes": ["Without the coupling, neither edge is a threefold level that lies clear of the other bands, so no split-off energy is given.", "Spins at the valence edge: the band's two branches lie within 1 meV of each other. Near Γ they have no splitting that is linear in k, or one with a coefficient under 0.05 eV Å.", "Spins at the conduction edge: the band's two branches lie within 1 meV of each other. Near Γ they have no splitting that is linear in k, or one with a coefficient under 0.05 eV Å. The fit gives about 0.005, which is too small to be resolved here."]}, "run_times": {"this_property": ["r²SCAN+SOC single point with band energies (18 atoms, 75 k-points, with a search for the band edges over many further k-points): 34 s on 16 vCPUs (AMD EPYC)."]}}